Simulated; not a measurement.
{"formula": "In2Te2S", "space_group": "C2/m", "property": "refractive index and optical absorption", "method": {"name": "r²SCAN+rVV10 by independent particles, moved to HSE06's gap, without excitons, local fields, phonons or spin–orbit coupling", "program": "dft", "known_error": "In our tests on 54 crystals with direct gaps over 1.2 eV, it missed the refractive index measured below the gap by 3% on average, while Abbe numbers were about a quarter too high, and absorption near the edge was often only half the measured."}, "notes": ["Local fields would lower the index and the absorption most for light polarised perpendicular to its layers. In our tests on four layered semiconductors, that index less the one within the layers was 0.2 to 0.6 too high, so a large birefringence may be half the real one, and a small one many times too small or of the wrong sign. If p, d or f levels of Te form a band edge, spin–orbit coupling mixes them, which can brighten a weak or forbidden transition, though not one that parity forbids, and can shrink the spread between polarisations.", "The onsets share the error of HSE06's gap. In our tests on 150 semiconductors to which it gave 1 to 4 eV, HSE06 missed the measured gap by 0.3 eV on average, and was up to about 1 eV too narrow in ionic ones.", "The remaining notes are on the crystal's structure and ground state.", "The gap in r²SCAN+rVV10 is typically 20 to 30% too narrow, by our tests.", "With spin–orbit coupling a gap in r²SCAN+rVV10 is usually too narrow, so it needn't be nearer the real one than the gap without."], "caution": "Some of these results are doubtful; see the notes after them.", "values": {"refractive_index_at_long_wavelengths": 2.64, "electronic_permittivity": 6.96, "refractive_index_at_589_nm": 3.0, "refractive_index_at_589_nm_by_polarisation": {"perpendicular to the bc plane": 2.89, "along c": 2.96, "along b": 3.14}, "birefringence_at_long_wavelengths": 0.051, "birefringence_at_589_nm": 0.248, "abbe_number": null, "onset_of_direct_absorption_at_1_per_μm_eV": 2.23, "onset_above_band_gap_eV": 0.31, "onset_of_direct_absorption_at_10_per_μm_eV": 2.83, "direct_absorption_at_589_nm_per_μm": 0.5, "efficiency_of_an_ideal_solar_cell_0.5_μm_thick_by_direct_absorption_percent": 16.3}, "structure": {"cell": {"a": 15.414, "b": 4.317, "c": 11.884, "beta": 118.47}, "sites": [["In", "4i", 0.1514, 0, 0.0056], ["In", "4i", 0.2192, 0, 0.3619], ["Te", "4i", 0.1454, 0, 0.5438], ["Te", "4i", 0.3676, 0, 0.1578], ["S", "4i", 0.0816, 0, 0.1502]], "relaxed_in": "r²SCAN+rVV10", "starting_structure": "a calculated one from the Alexandria database"}, "ground_state": {"method": "r²SCAN+rVV10", "program": "dft", "energy_above_hull_meV_per_atom": 65, "magnetic_order": "none"}, "notes_on_the_results": {"notes": ["Every transition is moved up by 0.42 eV, which makes the least direct gap 2.07 eV, as in HSE06. The band gap in HSE06 is 1.92 eV, and without phonons nothing is absorbed between the two.", "The transition across r²SCAN+rVV10's least direct gap, at Γ, is forbidden or nearly so: its Kane energy 2|p|²/m is under 0.01 eV. The first transition at that point whose mean Kane energy is 1 eV or more lies 0.06 eV higher.", "Some polarisation reaches 1 per μm at 2.08 eV, and at 2.49 eV all of them do, a spread of 0.41 eV. The first polarisation lies along b and the last at 43° from a, 90° apart.", "Up to 9 eV, the mean ε₂, smoothed, has peaks of 11 at 4.0 eV and 9.4 at 6.2 eV.", "Light of 589 nm lies above the direct gap, so the index there is the real part of a complex one, which we haven't tested and which can change fast with the wavelength. The mean index rises by 0.3381 from 656 to 486 nm, for an Abbe number of 5.9, which doesn't count, since the crystal absorbs at or near those wavelengths.", "Sunlight (AM1.5G) offers 16.5 mA/cm² above the band gap of 1.92 eV, of which a film 500 nm thick on a mirror, with no reflection at its front, absorbs 11.0 by direct transitions. With only the radiative loss of a perfect absorber with that gap, a film's efficiency would be 16.3%.", "Spin–orbit coupling, which is left out, narrows the least direct gap by 0.14 eV, and may move the onsets by as much."]}, "run_times": {"this_property": ["HSE06 single point with band energies (10 atoms, 54 k-points, bands at 5 k-points): 41 s on 16 vCPUs (AMD EPYC).", "r²SCAN+rVV10 single point with independent-particle optics, 2 runs (10 atoms, 54 k-points): 39 s (1 k-point for the optics, 21 empty bands) and 14 min (60 empty bands) on 4 vCPUs (AMD EPYC).", "Together these used 72 vCPU-minutes."]}}